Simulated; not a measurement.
{"material": "amorphous SiO₂/largely crystalline HfO₂ with an oxide layer of 75% Tc and 25% Zr", "family": "dipole layers between amorphous silica and largely crystalline hafnia", "design": {"dopant": "Tc", "codopant": "Zr", "share": 25}, "added_cations_1e14_per_cm2": {"Tc": 5.44, "Zr": 1.81}, "method": "Learned potentials made this structure. NEP89 quenched the two films, and PET-MAD relaxed them, and then, with every mass set to 25 u, melted the middle of the stack at 5000 K, held it at 3200 K for 4.5 ps, cooled it to 1400 K in 9 ps and then to 100 K, and relaxed it. r²SCAN at 500 eV (PAW, Γ point, dipole correction) then relaxed it for up to 12 steps, towards 0.12 eV/Å. Atoms tagged 0 stayed where the potentials put them, and those tagged 2 moved as one body. The undoped stacks' and crystalline oxides' values were calculated beforehand in the DFT code, with the same PAW files. A threshold shift is the vacuum step of a blank, which is the same stack with a layer of HfO₂, less this stack's. In trials with Tc alone, no chain of bonds joined the silica to the hafnia in 8 of 11 cells. The shift of such a cell is that of two separate faces with the oxide between them, and not of a bonded gate stack.", "check_against_measurements": "This method missed its check: for six elements, differences between mean shifts were 0.32 V off, where 0.25 was allowed and predicting no change gives 0.44. That supports a large change's direction, and not its size. The other quantities are unchecked. No measured shift was compared for Tc. No measured shift was compared for Zr.", "limits": "There is no silicon channel, gate metal or fixed charge, and the layer was put at the interface by hand. The potentials have no explicit long-range electrostatics. PET-MAD's energies favour large dipoles more than r²SCAN's do, so it probably exaggerates differences between layers. The slab's free faces can set its gap. The melt's height is fixed by an assumed volume for each oxide, which the added thickness mostly repeats.", "note": "This is one small glass. Its step scatters from glass to glass by 0.6 to 1.2 V, depending on the layer, so only the mean of many is a prediction. A state's shares are as the DFT code divides it among the atoms, and another division would give other shares.", "zero_of_the_shifts": "The blank only adds HfO₂ to HfO₂, which should shift nothing, yet its vacuum step lies 0.26 ± 0.05 V from that of the stack with no layer, for an unknown cause. So the zero of these shifts is unsure by about that much, and those from the blank were mostly more negative than the measured ones. This layer's mean shift is negative from the blank and positive from the stack with no layer, so the calculation doesn't show which way it moves a threshold.", "r2SCAN": {"vacuum_step_hafnia_less_silica_eV": -0.199, "slab_gap_eV": 0.269, "highest_filled_state_shares": {"O": 0.95, "Si": 0.0, "Hf": 0.05, "Zr": 0.0, "Tc": 0.0}, "lowest_empty_state_shares": {"O": 0.49, "Si": 0.01, "Hf": 0.0, "Zr": 0.0, "Tc": 0.5}, "threshold_shift_V": -1.659, "largest_force_left_eV_per_angstrom": 2.498, "dopants": {"Tc": {"effective_coordination_number": 4.06, "oxygen_bond_angstrom": 1.743, "share_of_its_oxygens_on_Si": 0.08, "share_of_its_oxygens_on_Hf": 0.35}, "Zr": {"effective_coordination_number": 5.42, "oxygen_bond_angstrom": 2.105, "share_of_its_oxygens_on_Si": 0.0, "share_of_its_oxygens_on_Hf": 0.82}}, "Si_O_Si_bridges": 47, "oxygens_on_one_Si": 2, "O_O_bonds": 0}, "structure_from_the_learned_potentials": {"cell_angstrom": [10.5, 10.5, 32.0], "elements": "O O Si O Si O O O O O Si Si O O O O O O O Si O O Si O O O O O Si O O O O Si O Si O Si O O Si O O O Si O O O Si O Si Si Si Si Si O O O O O O O O O Si Si Si Si O Si O Si Hf O O O Hf Hf O O O O O O Hf Hf O O O O O O O O O O O O O O O Hf Hf O O Hf Hf O O Hf Hf O O O Hf O O Hf Hf Hf O Hf O O O O O Hf O O Hf Hf O Hf O O O O Hf Hf O O Hf Hf Zr O O O O O O O O O O O Zr O O O Tc O O Tc Tc O O O O O O O O Tc O Tc Tc", "tags": "000100110111100000111011001101010000010101100100101111111100111110000000112212212121222121111221222222112111122221221122112121122211211112121112111111111111111111111111111111111", "positions_angstrom": [[3.497, 2.172, 6.441], [4.709, 10.22, 8.768], [0.591, 2.062, 8.803], [7.48, 2.593, 9.509], [2.102, 1.363, 6.451], [1.678, 7.81, 5.343], [0.637, 2.108, 10.414], [3.278, 3.371, 11.084], [9.574, 1.588, 8.459], [8.594, 0.434, 10.642], [7.014, 4.069, 9.917], [9.565, 5.217, 11.514], [5.787, 4.091, 10.97], [1.025, 2.388, 5.786], [9.637, 4.157, 6.534], [4.038, 8.484, 5.995], [7.383, 0.137, 8.41], [5.687, 0.768, 6.601], [4.862, 8.125, 10.87], [4.3, 4.569, 11.337], [10.383, 5.972, 10.325], [10.448, 8.305, 9.076], [4.603, 0.994, 9.73], [8.213, 4.714, 10.775], [1.365, 6.654, 7.724], [8.922, 6.267, 8.155], [8.358, 7.681, 10.419], [2.346, 7.89, 9.998], [2.509, 8.99, 6.101], [8.895, 9.245, 12.573], [2.26, 10.498, 5.576], [3.26, 0.919, 10.64], [4.19, 7.248, 8.372], [8.236, 1.189, 9.278], [9.948, 6.637, 5.808], [6.011, 10.142, 7.742], [7.526, 5.428, 6.114], [3.846, 7.295, 9.936], [5.747, 3.474, 6.516], [5.239, 9.767, 12.864], [4.978, 2.168, 7.055], [9.176, 6.437, 12.56], [10.351, 3.942, 12.151], [4.911, 2.234, 8.698], [9.001, 5.64, 6.663], [6.837, 7.652, 12.56], [5.216, 6.1, 6.476], [1.629, 1.094, 8.0], [0.355, 2.39, 11.99], [0.963, 3.523, 8.163], [5.35, 8.239, 12.408], [9.499, 7.045, 9.447], [5.713, 0.738, 12.423], [3.179, 1.979, 11.892], [8.366, 7.777, 12.053], [3.821, 5.78, 10.435], [3.546, 6.362, 15.693], [1.785, 2.017, 12.696], [6.573, 4.87, 8.569], [2.074, 9.091, 7.654], [7.25, 0.899, 12.924], [5.809, 0.911, 10.81], [9.815, 1.357, 12.686], [4.483, 1.734, 12.866], [8.639, 0.335, 12.242], [6.244, 4.941, 6.962], [4.938, 7.596, 7.004], [1.471, 7.997, 8.649], [6.199, 8.6, 7.276], [1.042, 6.544, 6.125], [1.518, 5.007, 5.841], [0.704, 3.779, 6.56], [1.191, 1.045, 21.35], [0.838, 6.558, 16.211], [6.327, 6.51, 24.842], [9.827, 3.986, 24.652], [6.184, 9.151, 22.58], [8.077, 5.394, 25.134], [8.073, 9.273, 26.588], [8.033, 5.311, 22.964], [6.327, 3.985, 24.65], [3.855, 0.424, 18.347], [2.826, 6.509, 24.843], [8.229, 5.107, 18.915], [4.576, 5.395, 25.134], [1.075, 0.147, 25.12], [8.08, 6.834, 26.654], [2.868, 5.055, 20.913], [9.826, 1.266, 24.834], [7.821, 10.333, 22.869], [6.154, 7.375, 17.35], [10.324, 2.535, 18.429], [1.244, 10.303, 22.92], [4.574, 9.274, 26.592], [4.577, 6.834, 26.657], [1.117, 2.623, 22.67], [6.324, 9.237, 24.638], [4.575, 4.02, 26.603], [9.827, 6.512, 24.832], [4.574, 1.578, 26.648], [9.827, 9.24, 24.636], [6.327, 7.984, 26.224], [4.378, 6.44, 21.226], [4.607, 10.371, 23.036], [2.826, 9.235, 24.638], [6.762, 3.574, 19.357], [9.711, 3.536, 22.473], [6.925, 7.765, 21.305], [0.5, 0.28, 19.43], [1.075, 5.394, 25.133], [9.827, 7.982, 26.219], [1.077, 4.021, 26.605], [1.076, 1.578, 26.65], [5.996, 5.169, 20.723], [2.826, 7.983, 26.225], [2.826, 1.261, 24.832], [8.522, 10.241, 19.804], [2.782, 3.841, 22.576], [9.826, 2.728, 26.232], [6.326, 2.727, 26.23], [2.562, 1.705, 15.771], [1.193, 3.734, 19.16], [8.075, 4.02, 26.606], [9.763, 7.062, 21.218], [2.825, 3.985, 24.649], [2.247, 2.39, 20.111], [6.226, 2.38, 21.136], [4.575, 0.145, 25.118], [1.072, 6.833, 26.654], [6.326, 1.262, 24.836], [8.109, 6.146, 20.802], [2.963, 9.228, 22.522], [8.076, 1.578, 26.652], [6.52, 3.941, 22.525], [1.048, 5.253, 22.995], [7.999, 2.516, 22.997], [8.45, 6.249, 16.292], [1.075, 9.273, 26.59], [1.0, 6.233, 21.224], [8.076, 0.148, 25.119], [4.969, 2.775, 19.023], [2.501, 8.158, 17.718], [7.811, 1.118, 21.37], [2.826, 2.727, 26.228], [4.38, 1.483, 20.403], [4.764, 7.649, 19.695], [10.297, 8.289, 18.065], [6.381, 10.013, 17.711], [2.291, 3.964, 17.41], [7.879, 7.357, 19.013], [4.205, 3.942, 15.227], [1.464, 3.976, 14.745], [2.418, 7.606, 21.43], [4.597, 7.823, 22.67], [1.147, 5.95, 19.024], [8.126, 3.996, 21.013], [6.368, 8.673, 19.347], [2.932, 10.48, 20.942], [9.321, 0.241, 17.204], [4.412, 7.397, 13.416], [4.912, 0.19, 16.988], [6.002, 10.292, 20.728], [7.936, 1.962, 19.094], [4.546, 5.852, 14.458], [7.358, 6.143, 17.544], [4.613, 5.03, 22.964], [3.966, 2.4, 22.143], [4.256, 9.604, 15.888], [0.143, 4.351, 20.742], [5.347, 1.604, 16.19], [4.137, 4.902, 12.91], [6.164, 5.828, 14.845], [9.738, 1.711, 21.26], [1.083, 7.26, 17.72], [6.384, 4.664, 17.465], [2.636, 3.381, 15.781], [9.486, 0.857, 18.728]]}, "structure_after_r2SCAN": {"cell_angstrom": [10.5, 10.5, 32.0], "elements": "O O Si O Si O O O O O Si Si O O O O O O O Si O O Si O O O O O Si O O O O Si O Si O Si O O Si O O O Si O O O Si O Si Si Si Si Si O O O O O O O O O Si Si Si Si O Si O Si Hf O O O Hf Hf O O O O O O Hf Hf O O O O O O O O O O O O O O O Hf Hf O O Hf Hf O O Hf Hf O O O Hf O O Hf Hf Hf O Hf O O O O O Hf O O Hf Hf O Hf O O O O Hf Hf O O Hf Hf Zr O O O O O O O O O O O Zr O O O Tc O O Tc Tc O O O O O O O O Tc O Tc Tc", "tags": "000100110111100000111011001101010000010101100100101111111100111110000000112212212121222121111221222222112111122221221122112121122211211112121112111111111111111111111111111111111", "positions_angstrom": [[3.497, 2.172, 6.441], [4.709, 10.22, 8.768], [0.591, 2.062, 8.803], [7.501, 2.588, 9.46], [2.102, 1.363, 6.451], [1.678, 7.81, 5.343], [0.644, 2.124, 10.418], [3.155, 3.716, 11.662], [9.574, 1.588, 8.459], [8.594, 0.435, 10.639], [7.001, 4.032, 9.892], [9.513, 5.196, 11.525], [5.701, 3.816, 10.825], [1.025, 2.388, 5.786], [9.637, 4.157, 6.534], [4.038, 8.484, 5.995], [7.383, 0.137, 8.41], [5.687, 0.768, 6.601], [4.779, 8.272, 10.91], [4.485, 4.664, 11.511], [10.333, 5.946, 10.331], [10.448, 8.305, 9.076], [4.621, 1.017, 9.739], [8.129, 4.713, 10.823], [1.365, 6.654, 7.724], [8.922, 6.267, 8.155], [8.332, 7.675, 10.406], [2.34, 7.83, 9.995], [2.509, 8.99, 6.101], [8.826, 9.233, 12.561], [2.26, 10.498, 5.576], [3.284, 1.248, 10.631], [4.19, 7.248, 8.372], [8.236, 1.189, 9.278], [9.948, 6.637, 5.808], [6.011, 10.142, 7.742], [7.526, 5.428, 6.114], [3.876, 7.329, 9.955], [5.747, 3.474, 6.516], [5.292, 9.805, 12.944], [4.978, 2.168, 7.055], [9.131, 6.432, 12.557], [10.318, 3.924, 12.155], [4.911, 2.234, 8.698], [9.001, 5.64, 6.663], [6.771, 7.613, 12.516], [5.216, 6.1, 6.476], [1.629, 1.094, 8.0], [0.352, 2.372, 12.0], [0.963, 3.523, 8.163], [5.315, 8.293, 12.438], [9.489, 7.046, 9.449], [5.731, 0.768, 12.45], [3.187, 2.126, 12.026], [8.31, 7.763, 12.041], [4.03, 5.86, 10.562], [3.696, 6.85, 15.852], [1.749, 1.972, 12.761], [6.573, 4.87, 8.569], [2.074, 9.091, 7.654], [7.27, 0.951, 12.918], [5.805, 0.845, 10.828], [9.82, 1.326, 12.682], [4.519, 1.764, 12.912], [8.628, 0.331, 12.239], [6.244, 4.941, 6.962], [4.938, 7.596, 7.004], [1.471, 7.997, 8.649], [6.199, 8.6, 7.276], [1.042, 6.544, 6.125], [1.518, 5.007, 5.841], [0.704, 3.779, 6.56], [1.311, 1.17, 21.966], [1.174, 6.478, 16.762], [6.431, 6.623, 25.44], [9.931, 4.1, 25.25], [6.288, 9.264, 23.208], [8.181, 5.508, 25.732], [8.177, 9.387, 27.186], [8.097, 5.419, 23.558], [6.431, 4.098, 25.248], [3.608, 0.807, 18.886], [2.93, 6.622, 25.442], [8.333, 5.33, 19.504], [4.68, 5.508, 25.732], [1.179, 0.26, 25.718], [8.184, 6.948, 27.252], [2.998, 5.179, 21.443], [9.93, 1.379, 25.432], [7.97, 10.407, 23.509], [6.453, 7.771, 17.877], [10.835, 2.746, 19.116], [1.335, 10.411, 23.489], [4.678, 9.388, 27.19], [4.68, 6.947, 27.255], [1.256, 2.741, 23.316], [6.428, 9.351, 25.236], [4.679, 4.134, 27.201], [9.931, 6.625, 25.43], [4.678, 1.692, 27.247], [9.931, 9.354, 25.234], [6.431, 8.097, 26.823], [4.511, 6.59, 21.832], [4.719, 10.517, 23.628], [2.93, 9.348, 25.236], [6.913, 3.748, 19.922], [9.821, 3.684, 23.06], [6.997, 7.883, 21.927], [0.632, 0.427, 20.095], [1.179, 5.508, 25.731], [9.931, 8.095, 26.817], [1.181, 4.134, 27.203], [1.18, 1.691, 27.249], [6.102, 5.258, 21.337], [2.93, 8.097, 26.823], [2.929, 1.375, 25.431], [8.607, 10.602, 20.292], [2.926, 3.942, 23.152], [9.93, 2.841, 26.83], [6.43, 2.84, 26.828], [2.525, 1.94, 16.007], [1.661, 3.978, 19.893], [8.179, 4.134, 27.204], [9.875, 7.163, 21.838], [2.928, 4.098, 25.247], [2.562, 2.615, 21.02], [6.536, 2.464, 21.598], [4.678, 0.259, 25.716], [1.175, 6.947, 27.252], [6.43, 1.375, 25.434], [8.188, 6.297, 21.447], [3.078, 9.363, 23.137], [8.18, 1.692, 27.251], [6.577, 4.004, 23.107], [1.212, 5.394, 23.573], [8.13, 2.643, 23.584], [8.535, 6.256, 16.892], [1.179, 9.386, 27.189], [1.124, 6.39, 21.84], [8.18, 0.262, 25.717], [5.118, 2.858, 19.654], [2.622, 8.321, 18.2], [8.014, 1.165, 22.046], [2.93, 2.841, 26.826], [4.596, 1.636, 21.132], [4.918, 7.768, 20.251], [10.391, 8.322, 18.363], [6.22, 10.466, 18.533], [2.492, 4.029, 17.844], [7.999, 7.567, 19.653], [3.647, 4.398, 15.09], [0.783, 3.962, 15.557], [2.558, 7.741, 22.018], [4.697, 7.977, 23.267], [1.38, 6.151, 19.595], [8.297, 4.166, 21.587], [6.471, 8.868, 19.927], [3.104, 10.664, 21.586], [9.687, 0.603, 17.762], [4.348, 7.552, 13.527], [4.813, 0.636, 17.673], [6.146, 10.408, 21.392], [8.278, 2.391, 19.297], [4.608, 6.103, 14.671], [7.459, 6.367, 18.169], [4.684, 5.245, 23.557], [4.468, 2.746, 22.847], [4.304, 10.024, 16.522], [0.382, 4.473, 21.31], [5.196, 2.074, 16.868], [5.036, 5.171, 12.998], [6.153, 6.091, 15.244], [9.875, 1.899, 21.825], [1.251, 7.354, 18.206], [6.293, 5.027, 18.176], [2.359, 3.599, 16.134], [9.72, 1.209, 19.306]]}, "run_times": ["melt and quench of 2 cells with the learned potential PET-MAD, 64 runs (177 atoms): 2,389 to 5,946 s each on 4 vCPUs (AMD EPYC, Intel Xeon).", "r²SCAN relaxation, 128 runs (177 atoms): 175 to 1,146 s each on 16 vCPUs (AMD EPYC, Intel Xeon).", "HSE06 single point, 2 runs (177 atoms): 829 to 1,433 s each on 16 vCPUs (AMD EPYC, Intel Xeon)."]}